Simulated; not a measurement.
{"material": "amorphous Si₆₆Ge₂₈Ca₆ oxide", "family": "silicate glasses and oxynitrides", "design": {"base": "Si", "second": "Ge", "second_percent": 28, "third": "Ca", "third_percent": 6, "fourth": null, "fourth_percent": 0, "nitrogen": 0}, "nominal_atomic_percent": {"Ca": 2.04, "Ge": 9.52, "O": 65.99, "Si": 22.45}, "method": "One cell of this glass, which learned potentials quenched from the melt and DFT then relaxed. One cell's values scatter about the glass's. Springs kept the hot anions from pairing. So fast a quench leaves more disorder than a real glass has, and the composition may really crystallise or unmix. VASP then calculated the cells in r²SCAN+rVV10 at one k-point, without spin. A cell counts as relaxed if no force is over 0.15 eV/Å. A learned potential proposes how the ions follow a strain or a field, and directions in which it slides are pinned. That can leave one cell's modulus a fifth too high. The moduli are Voigt's averages, an upper bound. Neighbours are counted within 1.32 times the cation's usual distance to its three nearest anions, and their means are over the cations. The mean bond length averages each kind of bond's median. The formation energy is from the elements' crystals and molecules, whose runs had their own cutoff and k-meshes, with no correction. The electrons' responses are plain r²SCAN's. The spectrum is of independent electrons on a finer mesh, with the empty bands raised by HSE06's shift. Tauc's line is fitted where α is 30,000 to 200,000 per cm, and no gap is given where it ends well below the cells' lowest transitions. The index is at 633 nm, from ε∞ in a finite field, with that spectrum's dispersion.", "check_against_measurements": {"summary": "Against measurements on dense films and bulk glasses of oxides and oxynitrides, this method's mean error, and its root-mean-square error in a change, were: density 1% low and 5% (45 cases); Young's modulus 18% low and 21% (29 cases); index 1% high and 3% (34 cases); dielectric constant κ 3% low and 37% (76 cases); Tauc gap 13% low and 23% (31 cases, and 1 with no value). Over amorphous materials of all sorts, they were 1% high and 2% for 50 bond lengths, and 1% high and 13% for 53 coordination numbers. No formation energy or thermal conductivity was compared.", "properties": {"density": {"bar": "met", "least_change_taken_as_resolved": "12%"}, "Young's modulus": {"bar": "missed, with an error in a change of 21% (23% among films), against a bar of 11% and 64% for predicting no change", "least_change_taken_as_resolved": "26%"}, "refractive index": {"bar": "missed, with an error in a change of 4.1% among films, against a bar of 3.5% and 19% for predicting no change", "least_change_taken_as_resolved": "7%"}, "dielectric constant κ": {"bar": "missed, with an error in a change of 37% (45% among films), against a bar of 15% and 90% for predicting no change", "least_change_taken_as_resolved": "57%"}, "Tauc gap": {"bar": "missed, with an error in a change of 23%, against a bar of 9% and 39% for predicting no change", "least_change_taken_as_resolved": "26%"}, "mean bond length": {"bar": "missed, with an error in a change of 2.7% among films, against a bar of 2% and 22% for predicting no change", "least_change_taken_as_resolved": "4%"}, "mean coordination number": {"bar": "missed, with an error in a change of 13% (15% among films), against a bar of 10% and 69% for predicting no change", "least_change_taken_as_resolved": "17%"}}}, "atoms_in_the_cell": {"Ca": 2, "Ge": 9, "O": 64, "Si": 22}, "density_g_per_cm3": 2.825, "youngs_modulus_gpa": 73.185, "mean_coordination": 4.091, "mean_bond_length_angstrom": 1.719, "formation_energy_ev_per_atom": -2.61, "static_dielectric_constant": 4.994, "refractive_index": 1.551, "tauc_gap_ev": 5.663, "bulk_modulus_gpa": 44.6, "shear_modulus_gpa": 29.834, "electronic_dielectric_constant": 2.373, "hse06_gap_between_levels_at_gamma_ev": 4.312, "failures": [], "structure_from_the_learned_potential": {"cubic_cell_side_angstrom": 11.201, "positions_angstrom": {"Ca": [[7.474, 6.484, 8.965], [9.176, 3.658, 10.913]], "Ge": [[0.211, 7.022, 1.0], [4.767, 7.57, 2.171], [0.792, 3.343, 8.702], [4.733, 3.596, 3.304], [9.444, 5.308, 5.216], [9.9, 9.278, 2.316], [11.051, 6.285, 9.272], [10.35, 2.607, 3.456], [0.082, 1.119, 10.831]], "O": [[0.724, 0.763, 1.174], [7.222, 7.947, 10.503], [8.752, 2.176, 2.982], [10.754, 6.437, 5.47], [0.38, 7.462, 10.523], [9.497, 1.088, 10.921], [2.428, 11.081, 2.822], [8.869, 1.956, 6.078], [4.641, 7.762, 0.453], [6.855, 1.228, 4.567], [2.04, 2.215, 8.277], [5.966, 3.596, 8.501], [1.099, 5.046, 8.863], [10.779, 3.038, 7.497], [7.345, 10.427, 0.609], [0.241, 1.283, 3.751], [4.139, 1.973, 3.018], [5.485, 5.692, 10.086], [10.344, 3.965, 4.519], [5.919, 7.355, 7.745], [4.53, 0.631, 0.585], [6.401, 7.397, 2.766], [3.148, 5.623, 0.007], [3.618, 0.481, 9.358], [3.109, 10.16, 5.092], [3.821, 6.154, 2.556], [4.958, 10.794, 3.059], [9.904, 10.025, 0.737], [1.132, 8.641, 6.135], [9.564, 5.478, 9.593], [0.93, 0.208, 9.629], [2.603, 6.521, 4.691], [6.48, 3.596, 3.593], [8.299, 10.234, 9.646], [8.094, 5.956, 4.316], [4.295, 3.379, 10.46], [2.093, 10.81, 7.385], [3.937, 4.251, 4.712], [3.694, 8.651, 3.026], [8.779, 4.584, 6.697], [6.51, 1.487, 2.0], [0.117, 2.804, 10.269], [10.872, 3.175, 1.88], [5.419, 6.363, 4.906], [3.794, 5.984, 6.902], [1.539, 4.859, 2.924], [8.361, 2.631, 8.549], [7.062, 3.827, 10.884], [9.748, 8.753, 5.9], [2.113, 3.415, 0.846], [0.087, 5.287, 0.749], [3.626, 8.624, 7.059], [7.23, 8.262, 5.159], [10.016, 7.581, 1.906], [6.174, 1.317, 9.746], [8.72, 9.618, 3.536], [5.514, 10.036, 9.986], [0.159, 9.962, 2.971], [4.642, 4.091, 1.636], [10.833, 7.385, 7.925], [8.046, 10.621, 5.952], [3.636, 7.304, 9.216], [1.476, 7.344, 2.176], [6.576, 1.298, 7.165]], "Si": [[2.19, 0.613, 8.64], [2.307, 6.299, 3.114], [3.53, 4.108, 0.476], [3.951, 5.784, 5.32], [8.765, 10.821, 11.097], [6.787, 6.963, 4.311], [10.968, 7.806, 6.373], [5.735, 4.069, 10.069], [7.18, 2.156, 3.296], [5.002, 0.906, 2.107], [4.232, 6.648, 10.538], [3.547, 10.165, 3.553], [9.21, 3.078, 7.21], [7.584, 0.942, 5.956], [0.904, 4.177, 1.605], [4.354, 7.33, 7.726], [4.955, 0.332, 10.24], [8.454, 9.307, 5.125], [0.868, 0.183, 2.676], [6.753, 2.175, 8.507], [6.976, 9.477, 10.425], [2.473, 9.528, 6.442]]}}, "structure_relaxed_by_dft": {"cubic_cell_side_angstrom": 11.177, "positions_angstrom": {"Ca": [[7.465, 6.462, 8.951], [9.169, 3.754, 11.017]], "Ge": [[0.223, 7.012, 0.997], [4.772, 7.547, 2.184], [0.778, 3.354, 8.689], [4.726, 3.581, 3.301], [9.446, 5.29, 5.216], [9.86, 9.252, 2.301], [11.033, 6.296, 9.243], [10.337, 2.578, 3.464], [0.051, 1.145, 10.819]], "O": [[0.71, 0.773, 1.179], [7.211, 7.909, 10.497], [8.743, 2.147, 2.969], [10.765, 6.414, 5.453], [0.41, 7.464, 10.498], [9.443, 1.1, 10.923], [2.432, 11.018, 2.782], [8.831, 1.966, 6.043], [4.624, 7.759, 0.469], [6.823, 1.214, 4.539], [2.033, 2.224, 8.268], [5.952, 3.594, 8.47], [1.106, 5.061, 8.823], [10.753, 3.023, 7.475], [7.317, 10.388, 0.61], [0.262, 1.259, 3.758], [4.126, 1.958, 3.008], [5.459, 5.689, 10.065], [10.336, 3.952, 4.508], [5.927, 7.371, 7.742], [4.502, 0.603, 0.574], [6.413, 7.352, 2.754], [3.126, 5.62, 0.008], [3.593, 0.466, 9.328], [3.115, 10.187, 5.087], [3.828, 6.128, 2.564], [4.966, 10.756, 3.037], [9.879, 9.99, 0.716], [1.15, 8.626, 6.095], [9.549, 5.487, 9.586], [0.9, 0.232, 9.613], [2.603, 6.486, 4.703], [6.481, 3.595, 3.569], [8.266, 10.209, 9.615], [8.098, 5.932, 4.303], [4.284, 3.375, 10.425], [2.059, 10.787, 7.373], [3.945, 4.222, 4.725], [3.713, 8.607, 3.081], [8.76, 4.58, 6.695], [6.492, 1.492, 1.969], [0.08, 2.836, 10.259], [10.846, 3.159, 1.882], [5.416, 6.337, 4.896], [3.812, 5.974, 6.917], [1.548, 4.84, 2.915], [8.334, 2.605, 8.529], [7.055, 3.829, 10.846], [9.741, 8.729, 5.84], [2.103, 3.399, 0.827], [0.074, 5.272, 0.749], [3.633, 8.62, 7.028], [7.218, 8.233, 5.15], [9.985, 7.546, 1.903], [6.141, 1.307, 9.726], [8.673, 9.617, 3.512], [5.49, 9.989, 9.951], [0.151, 9.924, 2.957], [4.63, 4.076, 1.629], [10.795, 7.396, 7.895], [8.029, 10.598, 5.944], [3.631, 7.326, 9.202], [1.486, 7.329, 2.181], [6.54, 1.292, 7.142]], "Si": [[2.163, 0.62, 8.622], [2.312, 6.28, 3.121], [3.518, 4.102, 0.466], [3.954, 5.756, 5.333], [8.731, 10.797, 11.067], [6.787, 6.93, 4.303], [10.961, 7.798, 6.337], [5.723, 4.068, 10.037], [7.168, 2.146, 3.273], [4.99, 0.894, 2.086], [4.213, 6.653, 10.522], [3.555, 10.141, 3.549], [9.18, 3.065, 7.201], [7.55, 0.94, 5.934], [0.902, 4.16, 1.599], [4.359, 7.338, 7.718], [4.927, 0.311, 10.206], [8.431, 9.292, 5.103], [0.872, 0.166, 2.667], [6.729, 2.163, 8.49], [6.953, 9.44, 10.399], [2.475, 9.528, 6.421]]}}, "run_times": ["melt and quench on the learned potential PET-MAD-S 1.6 (with VASP's single points, to correct its pressure), 6 runs (97 to 103 atoms): 7,987 to 11,046 s each on 4 vCPUs (AMD EPYC).", "r²SCAN+rVV10 relaxation in VASP, 6 runs (97 to 103 atoms): 788 to 1,250 s each on 16 vCPUs (AMD EPYC, Intel Xeon).", "r²SCAN response to a field in VASP, 4 runs (97 to 103 atoms): 1,914 to 2,520 s each on 16 vCPUs (AMD EPYC).", "r²SCAN+rVV10 force constants in VASP, 4 runs (97 to 103 atoms): 1,339 to 1,993 s each on 16 vCPUs (AMD EPYC).", "r²SCAN+rVV10 elastic constants in VASP, 6 runs (97 to 103 atoms): 1,820 to 2,894 s each on 16 vCPUs (AMD EPYC, Intel Xeon).", "HSE06 levels in VASP, 4 runs (97 to 103 atoms): 187 to 328 s each on 16 vCPUs (AMD EPYC, Intel Xeon).", "r²SCAN optical spectrum in VASP, 4 runs (97 to 103 atoms): 857 to 1,186 s each on 16 vCPUs (AMD EPYC, Intel Xeon).", "r²SCAN response to a field in VASP (again, by damped steps, as the Born charges had missed their sum rule), 2 runs (97 atoms): 2,378 to 4,440 s each on 16 vCPUs (AMD EPYC)."]}